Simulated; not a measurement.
{"formula": "CrTe", "space_group": "P6_3/mmc", "property": "phonon-limited electrical resistivity", "method": {"name": "Harmonic phonons and their coupling to each spin's electrons by linear response in PBEsol, without spin–orbit coupling, and then the Boltzmann equation with the spins held in the ground state's order, whose result our own script scales to the converged plasma energies", "program": "dft", "known_error": "It leaves out magnons and disorder of the spins, and in our tests it gave 0.24 to 0.79 times the measured resistivities of seven magnets that are ordered at 300 K, and Fe's current a polarisation of 21%, against 77% measured in a film (arXiv:2412.20531)."}, "notes": ["The mesh of phonons stands for a supercell 12 Å wide.", "The resistivity that is given without an axis is the inverse of the conductivity's mean over directions, any mean free path is a mean too, and each plasma energy a root mean square.", "Magnons and disorder of the spins are left out. They add to the resistivity and mix the two spins' currents, the more so the nearer the ordering temperature is, which isn't calculated here.", "A magnet's phonons are interpolated plainly, with no correction from the mesh for the Fermi surface, which can put λ a fifth or more off.", "These numbers are for spins that are held in order, which can itself make directions differ. If the real crystal orders only below 300 K, or not at all, then at 300 K its current isn't polarised, and any disordered moments may scatter more than the phonons do.", "It's in PBEsol since we don't run r²SCAN's linear response on magnets.", "The remaining notes are on the crystal's structure and ground state.", "r²SCAN can give a metal moments that are too large, or that the real one lacks, and can choose the wrong order.", "r²SCAN's large moments on Cr made several metals' volumes over 5% too large in our tests.", "r²SCAN puts the magnetic metals Cr, Fe and Co too low in energy beside many of their compounds, so this crystal's energy above the hull may be too high."], "caution": "Some of these results are doubtful; see the notes after them.", "structure": {"cell": {"a": 4.127, "c": 6.44}, "sites": [["Cr", "2a", 0, 0, 0], ["Te", "2c", "1/3", "2/3", 0.25]], "relaxed_in": "r²SCAN", "starting_structure": "a calculated one from the Materials Project"}, "values": {"resistivity_300K_microohm_cm": 34, "resistivity_by_axis_300K_microohm_cm": {"a": 45, "c": 22}, "current_weighted_mean_free_path_300K_nm": 4.4, "currents_spin_polarisation_towards_the_majority_percent": 8, "largest_size_of_that_polarisation_along_any_direction_percent": 19, "carriers_by_spin": {"majority": {"plasma_energy_eV": 3.7, "states_at_fermi_level_per_eV_per_atom": 0.58, "electron_phonon_coupling_lambda": 0.69, "transport_electron_phonon_coupling": 0.77}, "minority": {"plasma_energy_eV": 2.3, "states_at_fermi_level_per_eV_per_atom": 0.22, "electron_phonon_coupling_lambda": 0.36, "transport_electron_phonon_coupling": 0.36}}}, "measured": ["The measured Curie temperature is 340 K, from the magnetisation's temperature dependence, on a single crystal (Shelke et al., Physical Review B, 2025).", "Measured: resistivity 500 μΩ cm (B8_1 (NiAs type), 298 K)."], "ground_state": {"method": "r²SCAN", "program": "dft", "energy_above_hull_meV_per_atom": 29, "magnetic_order": "ferromagnetic"}, "notes_on_the_results": {"notes": ["The values aren't for the structure given, but for the one to which it relaxes again in PBEsol, where its volume is 12.2% smaller and its cell's proportions change by 6%. The moments within its atoms' spheres are 19% below the ground state's, and its net moment is 3.37 μB per formula unit, against the ground state's 4.00.", "The current is shared between the spins by Ziman's formula, as if only phonons scattered, and no collision flipped a spin. Its polarisation is then +8% in the mean over directions, and runs from −3% to +19% with the direction.", "Any mean free path isn't scaled to the converged plasma energies, and its convergence wasn't checked. With an eighth of the points on the mesh for the Fermi surface, the resistivity differs by up to 1%. For any spin that carries much of the current, the full mesh's density of states is within 3% of the converged one. The phonons' own mesh wasn't refined. At q = (0, 0.25, 0), q = (0, 0.25, 0.5), q = (0.5, 0, 0), q = (0.5, 0, 0.5), q = (0.5, −0.25, 0) and q = (0.5, −0.25, 0.5) in the reciprocal axes of the cell that is given, where a distortion would double the magnetic cell, the phonons are merely interpolated, so an instability there could be missed.", "In PBEsol the crystal relaxed again to a c axis 8% shorter than the ground state's. So a difference from a value for the structure given may be partly the structure's.", "The remaining notes are on the crystal's structure and ground state.", "The crystal's relaxation began in space group Pnma with 8 atoms in the primitive cell, and ended within 0.03 Å of the higher symmetry of space group P6_3/mmc."]}, "run_times": {"this_property": ["PBEsol single point, 2 runs (8 atoms, spin-polarised): 5 s (54 k-points) and 52 s (540 k-points) on 4 vCPUs.", "PBEsol relaxation, 2 runs (8 atoms, 224 k-points, spin-polarised): 5 s (2 steps) and 12 s (8 steps) on 16 vCPUs (AMD EPYC).", "PBEsol DFPT electron–phonon coupling with its ground state and Boltzmann resistivity (8 atoms, 324 k-points, 12-point q-mesh, 6,144-point fine k- and q-mesh, spin-polarised): 27 min on 60 vCPUs (Intel Xeon).", "Together these used 27 vCPU-hours."]}}